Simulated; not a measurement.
{"formula": "Eu2SeI2", "space_group": "R-3m", "property": "refractive index and optical absorption", "method": {"name": "r²SCAN+rVV10 by independent particles, moved to HSE06's gap, without excitons, local fields, phonons or spin–orbit coupling", "program": "dft", "known_error": "In our test on PbTe, whose gap spin–orbit coupling nearly closes, this method falsely made it a solar cell of 28% efficiency."}, "notes": ["Spin–orbit coupling, which is left out, may change the gap and this spectrum.", "The onsets share the error of HSE06's gap. In our tests on three rock-salt chalcogenides of divalent europium, HSE06's gap was 1 to 1.5 eV narrower than the measured one, and we have no test on its other compounds.", "Coordinates of k are in the reciprocal axes of the conventional cell.", "The remaining notes are on the crystal's structure and ground state.", "r²SCAN can make the volume of a compound of divalent Eu 5% too small.", "r²SCAN puts europium's filled 4f states too high, so the real gap may be much wider than r²SCAN's.", "With spin–orbit coupling a gap in r²SCAN+rVV10 is usually too narrow, so it needn't be nearer the real one than the gap without.", "r²SCAN+rVV10 can choose the wrong magnetic order, or give one to a crystal that really has none."], "caution": "Some of these results are doubtful; see the notes after them.", "values": {"refractive_index_at_long_wavelengths": 2.31, "electronic_permittivity": 5.32, "refractive_index_at_589_nm": 2.6, "refractive_index_at_589_nm_by_polarisation": {"across c": 2.7, "along c": 2.59}, "birefringence_at_long_wavelengths": 0.22, "birefringence_at_589_nm": 0.112, "abbe_number": null, "onset_of_direct_absorption_at_1_per_μm_eV": 1.97, "onset_above_band_gap_eV": 0.21, "onset_of_direct_absorption_at_10_per_μm_eV": 1.97, "direct_absorption_at_589_nm_per_μm": 31, "efficiency_of_an_ideal_solar_cell_0.5_μm_thick_by_direct_absorption_percent": 20.5}, "structure": {"cell": {"a": 4.446, "c": 31.926}, "sites": [["Eu", "6c", 0, 0, 0.3869], ["Se", "3a", 0, 0, 0], ["I", "6c", 0, 0, 0.2197]], "relaxed_in": "r²SCAN+rVV10", "starting_structure": "a calculated one from the Alexandria database"}, "ground_state": {"method": "r²SCAN+rVV10", "program": "dft", "energy_above_hull_meV_per_atom": 23, "magnetic_order": "ferromagnetic", "kind_of_order_is_decided_in_this_method": false}, "notes_on_the_results": {"notes": ["Spin–orbit coupling takes much of r²SCAN+rVV10's gap, so this spectrum, which lacks it, may be far from the real one.", "Every transition is moved up by 1.70 eV, which makes the least direct gap 1.97 eV, as in HSE06. The band gap in HSE06 is 1.76 eV, and without phonons nothing is absorbed between the two.", "The transition across r²SCAN+rVV10's least direct gap, at the zone-boundary point k = (0.5, 0, 0.5), is weak: its Kane energy 2|p|²/m is 0.21 eV, as a mean over polarisations (0.32 across c and 0.00 along c). The first transition at that point whose mean Kane energy is 1 eV or more lies 3.05 eV higher. But absorption is strong just above that gap, so the transition across the least direct gap doesn't describe the edge.", "The polarisations' onsets lie close together: their spread, from where one reaches 1 per μm to where all do, is 0.04 eV.", "Up to 9 eV, the mean ε₂, smoothed by 0.1 eV, has peaks of 6.4 at 2.1 eV and 7.1 at 8.4 eV.", "Light of 589 nm lies above the direct gap, so the index there is the real part of a complex one, which we haven't tested and which can change fast with the wavelength. The mean index doesn't rise from 656 nm to 486, where it is 3.09 and 1.92, so it has no Abbe number.", "Sunlight (AM1.5G) offers 20.8 mA/cm² above the band gap of 1.76 eV, of which a film 500 nm thick on a mirror, with no reflection at its front, absorbs 15.3 by direct transitions. With only the radiative loss of a perfect absorber with that gap, a film's efficiency would be 20.5%. That is as uncertain as the absorption near the edge.", "The shift exceeds the gap that it corrects, so the strength of the absorption near the edge is uncertain. Where that absorption is strong, the index is uncertain too, even at long wavelengths. In a magnet one shift for all transitions is crude, and those within an ion's own shell, which colour many such crystals, are missing. Local fields would lower the index and the absorption most for light polarised perpendicular to its layers. In our tests on four layered semiconductors, that index less the one within the layers was 0.2 to 0.6 too high, so a large birefringence may be half the real one, and a small one many times too small or of the wrong sign. If p, d or f levels of I form a band edge, spin–orbit coupling mixes them, which can brighten a weak or forbidden transition, though not one that parity forbids. r²SCAN+rVV10 misplaces the f levels of Eu, so the transitions from or to them are unreliable.", "The remaining notes are on the crystal's structure and ground state.", "The magnetic order is undecided, since the lowest states are too close to rank with confidence."]}, "run_times": {"this_property": ["HSE06 single point with band energies (5 atoms, 49 k-points, bands at 3 k-points, spin-polarised): 16 s on 16 vCPUs (AMD EPYC).", "r²SCAN+rVV10 single point with independent-particle optics (5 atoms, 338 k-points, 169-point k-mesh for the optics, 105 bands, k·p interpolation between the k-points, spin-polarised): 54 s on 4 vCPUs (AMD EPYC).", "r²SCAN+rVV10 single point with independent-particle optics (5 atoms, 338 k-points, 1 k-point for the optics, 32 empty bands, spin-polarised): 55 s on 4 vCPUs (AMD EPYC).", "Together these used 12 vCPU-minutes."]}}